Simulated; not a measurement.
{"formula": "Li2SrPuBr8", "space_group": "P-1", "property": "band gap", "method": {"name": "HSE06, without phonons or spin–orbit coupling", "program": "dft", "known_error": "We have no test on such magnets, and in our tests on four magnetic dioxides of actinides HSE06 missed the measured gap by 0.3 eV on average."}, "notes": ["Spin–orbit coupling, which is left out, splits a partly filled f shell, and may change this gap markedly.", "Coordinates of k are in the reciprocal axes of the conventional cell.", "The remaining notes are on the crystal's structure and ground state.", "A partly filled 5f shell has several states in r²SCAN, and a calculation can end in one that is up to 0.1 eV per atom above the lowest, with another gap and another ranking of the magnetic orders.", "r²SCAN puts the filled 5f levels of plutonium too high and the empty ones too low, so the real gap may be much wider than r²SCAN's, as it was by 1.5 to 2 eV in our tests of three dioxides.", "r²SCAN+rVV10 can choose the wrong magnetic order, or give one to a crystal that really has none."], "caution": "The crystal's structure or ground state is in some doubt; see the notes after the results.", "values": {"band_gap_eV": 1.95, "gap_type": "direct", "valence_top_at": "zone-boundary point k = (0, 0, 0.5)", "conduction_bottom_at": "zone-boundary point k = (0, 0, 0.5)", "least_direct_gap_eV": 1.95, "band_gap_with_spin_orbit_eV": null}, "structure": {"cell": {"a": 6.705, "b": 6.888, "c": 8.858, "alpha": 71.45, "beta": 89.33, "gamma": 79.03}, "sites": [["Li", "2i", 0.4613, 0.3488, 0.1748], ["Sr", "1a", 0, 0, 0], ["Pu", "1b", 0, 0, 0.5], ["Br", "2i", 0.0922, 0.269, 0.2037], ["Br", "2i", 0.1296, 0.2296, 0.669], ["Br", "2i", 0.3766, 0.751, 0.5466], ["Br", "2i", 0.4176, 0.736, 0.0679]], "relaxed_in": "r²SCAN+rVV10", "starting_structure": "a calculated one from the Alexandria database"}, "ground_state": {"method": "r²SCAN+rVV10", "program": "dft", "energy_above_hull_meV_per_atom": 53, "band_gap_eV": 0.89, "band_gap_with_spin_orbit_eV": 0.86, "magnetic_order": "ferromagnetic", "kind_of_order_is_decided_in_this_method": false}, "notes_on_the_results": {"notes": ["Both edges belong to the majority spin.", "The valence bands are as high at Γ, to within 0.01 eV.", "HSE06 with spin–orbit coupling isn't set up here for magnets. The change that the coupling makes in r²SCAN+rVV10 would leave a gap of 1.92 eV, but what it does to this partly filled shell there needn't hold in HSE06.", "The remaining notes are on the crystal's structure and ground state.", "The ground state's moments on plutonium are the spins alone, without the orbital moments that spin–orbit coupling brings. The real moments on plutonium, and their order, may be quite different, or they may vanish.", "The magnetic order is undecided, since the lowest states are too close to rank with confidence."]}, "run_times": {"this_property": ["HSE06 single point with band energies, 2 runs (12 atoms, 18 k-points, bands at 6 k-points, spin-polarised): 5.2 to 11 min each on 16 vCPUs.", "PBEsol+U single point, 2 runs (12 atoms, 12 k-points, spin-polarised): 20 to 40 s each on 4 vCPUs (Intel Xeon).", "PBEsol+U search for the lowest filling of the orbitals (12 atoms, 12 k-points, spin-polarised, light settings): 60 s on 4 vCPUs (Intel Xeon).", "Together these used 4.5 vCPU-hours."]}}